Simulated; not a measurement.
{"formula": "CuAu", "space_group": "Pmma", "property": "orbital make-up of the electronic states", "method": {"name": "r²SCAN, with Löwdin's projections of the states", "program": "our DFT code", "known_error": "In our tests on 61 crystals, our DFT code and VASP agreed within 0.05 eV on a centre and 1 point on a share nine times in ten, but another choice of orbitals often changes a share by 10 to 60% of itself, and typically moves a centre by 0.1 eV, or by 0.3 for an early metal's d and 0.7 for a metal's p."}, "notes": ["Our DFT code projects the states on free atoms' orbitals, made orthogonal by Löwdin's method, and our own script averages over energy, so counts and shares are approximate.", "A shell's centre is the mean energy of the middle 80% of its filled states, over all its element's atoms, and its marks are the means around their 10% and 90% points. Its count includes its share of the bonds, so a formally empty shell has one too.", "Energies are from the Fermi level, and states are counted down to −12 eV. A shell may have gaps between its marks, so its centre is a mean and needn't be a level. Weight in a distant band can pull a mark far out, and the centre too.", "Densities of states are of both spins, and are converged to about 5%, except beside narrow peaks and in dips. Those at the Fermi level are averaged over about 0.1 eV, so beside a steep edge they take in its tail.", "These states are calculated without spin–orbit coupling, which would split Au 5d."], "caution": "Some of these results are doubtful; see the notes after them.", "structure": {"cell": {"a": 4.515, "b": 2.815, "c": 4.577}, "sites": [["Cu", "2e", 0.25, 0, 0.2021], ["Au", "2f", 0.25, 0.5, 0.7094]], "relaxed_in": "r²SCAN", "starting_structure": "a calculated one from the Alexandria database"}, "values": {"filled_shells": {"Cu 3d": {"electrons_per_atom": 9.8, "centre_eV": -2.53, "lower_mark_eV": -4.5, "upper_mark_eV": -1.7}, "Au 5d": {"electrons_per_atom": 9.8, "centre_eV": -4.86, "lower_mark_eV": -6.5, "upper_mark_eV": -2.3}}, "states_at_the_fermi_level_per_eV_per_atom": 0.3, "mean_states_per_eV_per_atom_in_ranges_from_the_fermi_level": {"−1.5 to 0 eV": 0.31, "−0.3 to 0 eV": 0.26, "0 to 0.3 eV": 0.3, "0 to 1.5 eV": 0.26}, "shares_at_the_fermi_level_percent": {"Cu 3d": 17, "Au 5d": 16, "the rest": 67}, "states_at_the_fermi_level_per_eV_per_atom_of_its_element": {"Cu 3d": 0.1, "Au 5d": 0.092}}, "ground_state": {"method": "r²SCAN", "program": "our DFT code", "energy_above_hull_meV_per_atom": 0, "magnetic_order": "none"}, "notes_on_the_results": {"notes": ["Within 1.5 eV of the Fermi level the density of states, per eV and atom and averaged over about 0.1 eV, is highest (0.57) at the lower end of that range. Within 1.5 eV of the Fermi level it is lowest (0.24) at +1.10 eV.", "The rest of the states lies in shells that aren't named, such as most elements' outer s, or in no orbital, as between the atoms. At the Fermi level it is so large that the named shells are a poor description. Most metals' empty p shells aren't projected on, so their neighbours' counts and shares take in part of that weight."]}, "run_times": {"this_property": ["Our DFT code, r²SCAN single point with density of states (4 atoms, 832 k-points, 4,830-point k-mesh for the density of states): 29 s on 4 vCPUs (AMD EPYC)."]}}